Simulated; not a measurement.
{"formula": "Tl3Mo10O30", "space_group": "C2/m", "property": "Bader charges", "method": {"name": "r²SCAN+U (U = 2.7 eV on Mo), with Bader's analysis of the density", "program": "our DFT code", "known_error": "In our tests on over 100 crystals, our DFT code's and VASP's mean charges of an element differed by 0.01 e in the median, and by about 0.3 e at most, in perchlorates, where our DFT code's match a calculation with all the electrons."}, "notes": ["Sites are numbered by element in the order of the structure's list, and are given only where an element's atoms differ by 0.05 e or more.", "A Bader charge is not an oxidation state: in a salt it's usually smaller, and in an alloy it also counts how the atoms share the space.", "Our own script averages the atoms' charges, and gives any maximum of the density on a bond between two like atoms of a non-metal or metalloid to those atoms.", "Electrons between the atoms, as in an electride, count as an atom's unless the density has a maximum there.", "The values leave out spin–orbit coupling.", "The remaining notes are on the crystal's structure and ground state.", "r²SCAN+U can choose the wrong magnetic order, or give one to a crystal that really has none."], "caution": "The crystal's structure or ground state is in some doubt; see the notes after the results.", "structure": {"cell": {"a": 18.755, "b": 7.549, "c": 10.188, "beta": 119.52}, "sites": [["Tl", "2a", 0, 0, 0], ["Tl", "4i", 0.3121, 0, 0.7646], ["Mo", "4i", 0.2757, 0, 0.3281], ["Mo", "8j", 0.0773, 0.2435, 0.4571], ["Mo", "8j", 0.1393, 0.2509, 0.8446], ["O", "4e", 0.25, 0.25, 0], ["O", "4i", 0.0767, 0, 0.4907], ["O", "4i", 0.1419, 0, 0.8268], ["O", "4i", 0.1843, 0, 0.1645], ["O", "4i", 0.2509, 0, 0.4695], ["O", "4i", 0.3429, 0, 0.1904], ["O", "4i", 0.4107, 0, 0.5079], ["O", "8j", 0.0399, 0.2578, 0.6448], ["O", "8j", 0.0904, 0.28, 0.9438], ["O", "8j", 0.0968, 0.238, 0.3119], ["O", "8j", 0.1846, 0.2583, 0.6577]], "relaxed_in": "r²SCAN+U (U = 2.7 eV on Mo)", "starting_structure": "a calculated one from the Materials Project"}, "values": {"mean_charges_e": {"Tl": 0.9, "Mo": 2.78, "O": -1.02}, "charges_of_unlike_sites_e": {"O1": -1.06, "O2": -1.03, "O3": -1.07, "O4": -0.87, "O5": -0.92, "O6": -1.15, "O7": -1.18, "O8": -1.14, "O9": -0.83, "O10": -0.85, "O11": -1.17}, "mean_basin_volumes_Å3": {"Tl": 29.6, "Mo": 9.3, "O": 14.5}}, "ground_state": {"method": "r²SCAN+U", "program": "our DFT code", "energy_above_hull_meV_per_atom": 16, "magnetic_order": "ferromagnetic", "kind_of_order_is_decided_in_this_method": false}, "notes_on_the_results": {"notes": ["The remaining notes are on the crystal's structure and ground state.", "The magnetic order is undecided, since the lowest states are too close to rank with confidence.", "The crystal comes out as a metal with its U, which suits insulators: a U favours moments, and an order of charges or orbitals that would open a gap can be missed."]}, "run_times": {"this_property": ["Our DFT code, r²SCAN+U single point with Bader charges (43 atoms, 200 k-points, spin-polarised): 4.5 min on 16 vCPUs (AMD EPYC)."]}}